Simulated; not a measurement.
{"formula": "La2Ir4InSb3", "space_group": "P-4m2", "property": "electric field gradients and quadrupole couplings", "method": {"name": "r²SCAN", "program": "dft", "known_error": "These runs use's own PAW data, which differ from the ground state's."}, "notes": ["The gradients are for atoms at rest. Vzz is the tensor's principal value of largest size. A coupling is the size of eQVzz/h, for the isotope's tabulated quadrupole moment Q (Stone, IAEA, INDC(NDS)-0833, 2021). A site's number counts its element's sites in the structure's order.", "Spin–orbit coupling is left out, which can move the gradients at and beside Ir, In and Sb. In our tests it moved some heavy elements' by next to nothing, and Bi's in Bi₂Se₃ by over half."], "caution": "Some of these results are doubtful; see the notes after them.", "structure": {"cell": {"a": 4.426, "c": 11.062}, "sites": [["La", "2g", 0, 0.5, 0.2507], ["Ir", "1a", 0, 0, 0], ["Ir", "1b", 0.5, 0.5, 0], ["Ir", "2g", 0, 0.5, 0.6358], ["In", "1c", 0.5, 0.5, 0.5], ["Sb", "1d", 0, 0, 0.5], ["Sb", "2g", 0, 0.5, 0.867]], "relaxed_in": "r²SCAN", "starting_structure": "a calculated one from the Alexandria database"}, "values": {"sites": {"La": {"Vzz_1e21_V_per_m2": 6.16, "asymmetry": 0.57, "isotope": "139La", "quadrupole_coupling_size_MHz": 30.7, "highest_NQR_line_MHz": 6.35}, "Ir1": {"Vzz_1e21_V_per_m2": -15.7, "asymmetry": 0.0, "Vzz_axis": "along c", "isotope": "191Ir", "quadrupole_coupling_size_MHz": 309, "highest_NQR_line_MHz": 155}, "Ir2": {"Vzz_1e21_V_per_m2": -14.0, "asymmetry": 0.0, "Vzz_axis": "along c", "isotope": "191Ir", "quadrupole_coupling_size_MHz": 276, "highest_NQR_line_MHz": 138}, "Ir3": {"Vzz_1e21_V_per_m2": 8.47, "asymmetry": 0.04, "Vzz_axis": "at right angles to c", "isotope": "191Ir", "quadrupole_coupling_size_MHz": 167, "highest_NQR_line_MHz": 83.6}, "In": {"Vzz_1e21_V_per_m2": -9.52, "asymmetry": 0.0, "isotope": "115In", "quadrupole_coupling_size_MHz": 178, "highest_NQR_line_MHz": 29.6}, "Sb1": {"Vzz_1e21_V_per_m2": -5.31, "asymmetry": 0.0, "isotope": "121Sb", "quadrupole_coupling_size_MHz": 69.7, "highest_NQR_line_MHz": 20.9}, "Sb2": {"Vzz_1e21_V_per_m2": -6.92, "asymmetry": 0.12, "isotope": "121Sb", "quadrupole_coupling_size_MHz": 90.8, "highest_NQR_line_MHz": 27.2}}}, "ground_state": {"method": "r²SCAN", "program": "dft", "energy_above_hull_meV_per_atom": 15, "magnetic_order": "none"}, "notes_on_the_results": {"notes": ["By Löwdin's projections in the DFT code, Ir1's d orbitals hold 8.19 electrons, and dxy + dx²−y² − (dxz + dyz)/2 − dz² is −0.17, with z along the axis of Vzz; Ir2's d orbitals hold 8.19 electrons, and dxy + dx²−y² − (dxz + dyz)/2 − dz² is −0.14, with z along the axis of Vzz; Ir3's d orbitals hold 8.28 electrons, and dxy + dx²−y² − (dxz + dyz)/2 − dz² is 0.00, with z along the axis of Vzz. These counts move charge from anions to cations, so they compare only between sites with like neighbours, and to about 0.03 electron. A positive imbalance makes Vzz more positive, but uneven p orbitals, which aren't counted, often outweigh it.", "The gradient at Ir1, Ir2 and Ir3 is less sure than the known error says.", "At La, In, Sb1 and Sb2, a coarser mesh of k-points may change the gradient by up to a quarter, or by 0.04 × 10²¹ V/m² where it is small."]}, "run_times": {"this_property": ["r²SCAN single point with electric field gradients (10 atoms, 1,960 k-points): 4.3 min on 4 vCPUs (Intel Xeon).", "r²SCAN single point with electric field gradients on a coarser k-mesh as a check (10 atoms, 800 k-points): 62 s on 4 vCPUs (Intel Xeon).", "r²SCAN single point (10 atoms, 384 k-points): 47 s on 4 vCPUs (AMD EPYC).", "Together these used 24 vCPU-minutes."]}}